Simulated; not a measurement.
{"series": "On MgCl₂(10-14), one Mg atom takes one Me₂amd after another", "what_changes": "their number", "about": "These values are gathered from the members' own records, and the series may have further members that aren't given here. A pair of members is compared in the methods that have both. The methods disagree on it if two put it in opposite orders, each by more than any stated margin, and it's otherwise too close to tell if one is within that margin. Signs are counted likewise. A percentage is null where the mean size is within the margin. Agreement between methods doesn't show that they're right.", "quantities": [{"quantity": "the energy to take up the last ligand from its acid, in eV", "methods_and_checks": ["A model of a step in thermal atomic layer etching. Materials and reagents are varied systematically, so this pair needn't be a known or workable etch. Each value is the energy of its equation's right side less the left, so a large positive one is a very unfavourable step. What isn't in square brackets is a gas. Each gas is the one written molecule, though some would condense or form dimers, as those of Al and Ga do strongly. Plane-wave PAW DFT, with no zero-point terms. Learned potentials proposed the structures, r²SCAN+rVV10 converged them, and any other method is a single point on those. RPBE has no dispersion term, so can put a state that dispersion binds, as it does a large adsorbed molecule, far too high. This sort missed our check against the temperatures at which chlorosilanes and TiCl₄ begin to etch fluoride powders, which tests only an order. Over 17 cases, the energy of an atom's whole removal from one flat face in r²SCAN+rVV10 put 28 of 38 like pairs (74%) in the measured order, where the mark was 75% and chance gives 50%. Those cases rest on seven slabs, and no other ligand or sort of surface was tested. With two or more ligands on the atom, one search alone can miss a far lower form. "], "members": [{"member": "1", "note": "[surface] + H(Me₂amd) → [Mg with 1 Me₂amd] + HCl. Me₂amd is N,N'-dimethylacetamidinate.", "r²SCAN+rVV10": 0.41, "HSE06-D3(BJ)": 0.41, "rev-vdW-DF2": 0.37, "RPBE": 0.89, "ωB97M-V": 0.33}, {"member": "2", "note": "[Mg with 1 Me₂amd] + H(Me₂amd) → [Mg with 2 Me₂amd] + HCl. Me₂amd is N,N'-dimethylacetamidinate.", "r²SCAN+rVV10": 0.49, "HSE06-D3(BJ)": 0.53, "rev-vdW-DF2": 0.46, "RPBE": 1.21, "ωB97M-V": 0.42}], "agreement": {"margin": 0.03, "all methods but RPBE": {"on_each_member's_sign": {"agree": 2, "disagree": 0}, "on_each_pair's_order": {"agree": 1, "disagree": 0}}, "all methods": {"on_each_member's_sign": {"agree": 2, "disagree": 0}, "on_each_pair's_order": {"agree": 1, "disagree": 0}}, "HSE06-D3(BJ) against r²SCAN+rVV10": {"on_each_member's_sign": {"agree": 2, "disagree": 0}, "on_each_pair's_order": {"agree": 1, "disagree": 0}, "mean_difference": 0.02, "mean_absolute_difference_as_percent_of_the_mean_size": 4.4, "mean_absolute_difference_in_changes_between_members_as_percent_of_their_mean_size": 50.0}, "rev-vdW-DF2 against r²SCAN+rVV10": {"on_each_member's_sign": {"agree": 2, "disagree": 0}, "on_each_pair's_order": {"agree": 1, "disagree": 0}, "mean_difference": -0.035, "mean_absolute_difference_as_percent_of_the_mean_size": 7.8, "mean_absolute_difference_in_changes_between_members_as_percent_of_their_mean_size": 12.5}, "ωB97M-V against r²SCAN+rVV10": {"on_each_member's_sign": {"agree": 2, "disagree": 0}, "on_each_pair's_order": {"agree": 1, "disagree": 0}, "mean_difference": -0.075, "mean_absolute_difference_as_percent_of_the_mean_size": 16.7, "mean_absolute_difference_in_changes_between_members_as_percent_of_their_mean_size": 12.5}, "RPBE against r²SCAN+rVV10": {"on_each_member's_sign": {"agree": 2, "disagree": 0}, "on_each_pair's_order": {"agree": 1, "disagree": 0}, "mean_difference": 0.6, "mean_absolute_difference_as_percent_of_the_mean_size": 133.3, "mean_absolute_difference_in_changes_between_members_as_percent_of_their_mean_size": 300.0}}}, {"quantity": "the energy for the atom to leave with its ligands, in eV", "methods_and_checks": ["A model of a step in thermal atomic layer etching. Materials and reagents are varied systematically, so this pair needn't be a known or workable etch. Each value is the energy of its equation's right side less the left, so a large positive one is a very unfavourable step. What isn't in square brackets is a gas. Each gas is the one written molecule, though some would condense or form dimers, as those of Al and Ga do strongly. Plane-wave PAW DFT, with no zero-point terms. Learned potentials proposed the structures, r²SCAN+rVV10 converged them, and any other method is a single point on those. RPBE has no dispersion term, so can put a state that dispersion binds, as it does a large adsorbed molecule, far too high. This sort missed our check against the temperatures at which chlorosilanes and TiCl₄ begin to etch fluoride powders, which tests only an order. Over 17 cases, the energy of an atom's whole removal from one flat face in r²SCAN+rVV10 put 28 of 38 like pairs (74%) in the measured order, where the mark was 75% and chance gives 50%. Those cases rest on seven slabs, and no other ligand or sort of surface was tested. With two or more ligands on the atom, one search alone can miss a far lower form. "], "members": [{"member": "1", "note": "[Mg with 1 Me₂amd] → [vacancy] + MgCl(Me₂amd).", "r²SCAN+rVV10": 3.08, "HSE06-D3(BJ)": 3.17, "rev-vdW-DF2": 2.79, "RPBE": 1.3, "ωB97M-V": 3.19}, {"member": "2", "note": "[Mg with 2 Me₂amd] → [vacancy] + Mg(Me₂amd)₂.", "r²SCAN+rVV10": 3.06, "HSE06-D3(BJ)": 3.14, "rev-vdW-DF2": 2.79, "RPBE": 0.67, "ωB97M-V": 3.29}], "agreement": {"margin": 0.03, "all methods but RPBE": {"on_each_member's_sign": {"agree": 2, "disagree": 0}, "on_each_pair's_order": {"agree": 0, "disagree": 0, "too_close_to_tell": 1}}, "all methods": {"on_each_member's_sign": {"agree": 2, "disagree": 0}, "on_each_pair's_order": {"agree": 0, "disagree": 1}}, "HSE06-D3(BJ) against r²SCAN+rVV10": {"on_each_member's_sign": {"agree": 2, "disagree": 0}, "on_each_pair's_order": {"agree": 0, "disagree": 0, "too_close_to_tell": 1}, "mean_difference": 0.085, "mean_absolute_difference_as_percent_of_the_mean_size": 2.8, "mean_absolute_difference_in_changes_between_members_as_percent_of_their_mean_size": null}, "rev-vdW-DF2 against r²SCAN+rVV10": {"on_each_member's_sign": {"agree": 2, "disagree": 0}, "on_each_pair's_order": {"agree": 0, "disagree": 0, "too_close_to_tell": 1}, "mean_difference": -0.28, "mean_absolute_difference_as_percent_of_the_mean_size": 9.1, "mean_absolute_difference_in_changes_between_members_as_percent_of_their_mean_size": null}, "ωB97M-V against r²SCAN+rVV10": {"on_each_member's_sign": {"agree": 2, "disagree": 0}, "on_each_pair's_order": {"agree": 0, "disagree": 0, "too_close_to_tell": 1}, "mean_difference": 0.17, "mean_absolute_difference_as_percent_of_the_mean_size": 5.5, "mean_absolute_difference_in_changes_between_members_as_percent_of_their_mean_size": null}, "RPBE against r²SCAN+rVV10": {"on_each_member's_sign": {"agree": 2, "disagree": 0}, "on_each_pair's_order": {"agree": 0, "disagree": 0, "too_close_to_tell": 1}, "mean_difference": -2.08, "mean_absolute_difference_as_percent_of_the_mean_size": 67.9, "mean_absolute_difference_in_changes_between_members_as_percent_of_their_mean_size": null}}}, {"quantity": "the energy of the whole removal from this site, in eV", "methods_and_checks": ["A model of a step in thermal atomic layer etching. Materials and reagents are varied systematically, so this pair needn't be a known or workable etch. Each value is the energy of its equation's right side less the left, so a large positive one is a very unfavourable step. What isn't in square brackets is a gas. Each gas is the one written molecule, though some would condense or form dimers, as those of Al and Ga do strongly. Plane-wave PAW DFT, with no zero-point terms. Learned potentials proposed the structures, r²SCAN+rVV10 converged them, and any other method is a single point on those. RPBE has no dispersion term, so can put a state that dispersion binds, as it does a large adsorbed molecule, far too high. This sort missed our check against the temperatures at which chlorosilanes and TiCl₄ begin to etch fluoride powders, which tests only an order. Over 17 cases, the energy of an atom's whole removal from one flat face in r²SCAN+rVV10 put 28 of 38 like pairs (74%) in the measured order, where the mark was 75% and chance gives 50%. Those cases rest on seven slabs, and no other ligand or sort of surface was tested. With two or more ligands on the atom, one search alone can miss a far lower form. "], "members": [{"member": "1", "note": "[surface] + H(Me₂amd) → [vacancy] + MgCl(Me₂amd) + HCl.", "r²SCAN+rVV10": 3.48, "HSE06-D3(BJ)": 3.59, "rev-vdW-DF2": 3.16, "RPBE": 2.19, "ωB97M-V": 3.52}, {"member": "2", "note": "[surface] + 2 H(Me₂amd) → [vacancy] + Mg(Me₂amd)₂ + 2 HCl.", "r²SCAN+rVV10": 3.96, "HSE06-D3(BJ)": 4.08, "rev-vdW-DF2": 3.62, "RPBE": 2.77, "ωB97M-V": 4.04}], "agreement": {"margin": 0.03, "all methods but RPBE": {"on_each_member's_sign": {"agree": 2, "disagree": 0}, "on_each_pair's_order": {"agree": 1, "disagree": 0}}, "all methods": {"on_each_member's_sign": {"agree": 2, "disagree": 0}, "on_each_pair's_order": {"agree": 1, "disagree": 0}}, "HSE06-D3(BJ) against r²SCAN+rVV10": {"on_each_member's_sign": {"agree": 2, "disagree": 0}, "on_each_pair's_order": {"agree": 1, "disagree": 0}, "mean_difference": 0.115, "mean_absolute_difference_as_percent_of_the_mean_size": 3.1, "mean_absolute_difference_in_changes_between_members_as_percent_of_their_mean_size": 2.1}, "rev-vdW-DF2 against r²SCAN+rVV10": {"on_each_member's_sign": {"agree": 2, "disagree": 0}, "on_each_pair's_order": {"agree": 1, "disagree": 0}, "mean_difference": -0.33, "mean_absolute_difference_as_percent_of_the_mean_size": 8.9, "mean_absolute_difference_in_changes_between_members_as_percent_of_their_mean_size": 4.2}, "ωB97M-V against r²SCAN+rVV10": {"on_each_member's_sign": {"agree": 2, "disagree": 0}, "on_each_pair's_order": {"agree": 1, "disagree": 0}, "mean_difference": 0.06, "mean_absolute_difference_as_percent_of_the_mean_size": 1.6, "mean_absolute_difference_in_changes_between_members_as_percent_of_their_mean_size": 8.3}, "RPBE against r²SCAN+rVV10": {"on_each_member's_sign": {"agree": 2, "disagree": 0}, "on_each_pair's_order": {"agree": 1, "disagree": 0}, "mean_difference": -1.24, "mean_absolute_difference_as_percent_of_the_mean_size": 33.3, "mean_absolute_difference_in_changes_between_members_as_percent_of_their_mean_size": 20.8}}}, {"quantity": "the energy of the whole removal from the bulk crystal, in eV", "methods_and_checks": ["A model of a step in thermal atomic layer etching. Materials and reagents are varied systematically, so this pair needn't be a known or workable etch. Each value is the energy of its equation's right side less the left, so a large positive one is a very unfavourable step. What isn't in square brackets is a gas. Each gas is the one written molecule, though some would condense or form dimers, as those of Al and Ga do strongly. Plane-wave PAW DFT, with no zero-point terms. Learned potentials proposed the structures, r²SCAN+rVV10 converged them, and any other method is a single point on those. RPBE has no dispersion term, so can put a state that dispersion binds, as it does a large adsorbed molecule, far too high. This sort missed our check against the temperatures at which chlorosilanes and TiCl₄ begin to etch fluoride powders, which tests only an order. Over 17 cases, the energy of an atom's whole removal from one flat face in r²SCAN+rVV10 put 28 of 38 like pairs (74%) in the measured order, where the mark was 75% and chance gives 50%. Those cases rest on seven slabs, and no other ligand or sort of surface was tested. With two or more ligands on the atom, one search alone can miss a far lower form. "], "members": [{"member": "1", "note": "[Mg's share of the crystal] + H(Me₂amd) → MgCl(Me₂amd) + HCl.", "r²SCAN+rVV10": 2.8, "HSE06-D3(BJ)": 2.89, "rev-vdW-DF2": 2.51, "RPBE": 1.73, "ωB97M-V": 2.83}, {"member": "2", "note": "[Mg's share of the crystal] + 2 H(Me₂amd) → Mg(Me₂amd)₂ + 2 HCl.", "r²SCAN+rVV10": 3.28, "HSE06-D3(BJ)": 3.39, "rev-vdW-DF2": 2.97, "RPBE": 2.31, "ωB97M-V": 3.35}], "agreement": {"margin": 0.03, "all methods but RPBE": {"on_each_member's_sign": {"agree": 2, "disagree": 0}, "on_each_pair's_order": {"agree": 1, "disagree": 0}}, "all methods": {"on_each_member's_sign": {"agree": 2, "disagree": 0}, "on_each_pair's_order": {"agree": 1, "disagree": 0}}, "HSE06-D3(BJ) against r²SCAN+rVV10": {"on_each_member's_sign": {"agree": 2, "disagree": 0}, "on_each_pair's_order": {"agree": 1, "disagree": 0}, "mean_difference": 0.1, "mean_absolute_difference_as_percent_of_the_mean_size": 3.3, "mean_absolute_difference_in_changes_between_members_as_percent_of_their_mean_size": 4.2}, "rev-vdW-DF2 against r²SCAN+rVV10": {"on_each_member's_sign": {"agree": 2, "disagree": 0}, "on_each_pair's_order": {"agree": 1, "disagree": 0}, "mean_difference": -0.3, "mean_absolute_difference_as_percent_of_the_mean_size": 9.9, "mean_absolute_difference_in_changes_between_members_as_percent_of_their_mean_size": 4.2}, "ωB97M-V against r²SCAN+rVV10": {"on_each_member's_sign": {"agree": 2, "disagree": 0}, "on_each_pair's_order": {"agree": 1, "disagree": 0}, "mean_difference": 0.05, "mean_absolute_difference_as_percent_of_the_mean_size": 1.6, "mean_absolute_difference_in_changes_between_members_as_percent_of_their_mean_size": 8.3}, "RPBE against r²SCAN+rVV10": {"on_each_member's_sign": {"agree": 2, "disagree": 0}, "on_each_pair's_order": {"agree": 1, "disagree": 0}, "mean_difference": -1.02, "mean_absolute_difference_as_percent_of_the_mean_size": 33.6, "mean_absolute_difference_in_changes_between_members_as_percent_of_their_mean_size": 20.8}}}]}